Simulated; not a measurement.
{"formula": "ZnCl2", "space_group": "P2_1/c", "property": "band gap", "method": {"name": "HSE06, without phonons or spin–orbit coupling, but for the values that name the coupling", "program": "dft"}, "values": {"band_gap_eV": 5.58, "gap_type": "direct", "valence_top_at": "Γ", "conduction_bottom_at": "Γ", "least_direct_gap_eV": 5.58, "band_gap_with_spin_orbit_eV": 5.56}, "structure": {"cell": {"a": 6.449, "b": 11.085, "c": 13.63, "beta": 117.97}, "sites": [["Zn", "4e", 0.142, -0.0007, 0.311], ["Zn", "4e", 0.2668, 0.6736, 0.4321], ["Zn", "4e", 0.3554, 0.6639, 0.1855], ["Cl", "4e", 0.0247, 0.6638, 0.8733], ["Cl", "4e", 0.0377, 0.1667, 0.3744], ["Cl", "4e", 0.0454, 0.5026, 0.3774], ["Cl", "4e", 0.4551, 0.6688, 0.6211], ["Cl", "4e", 0.4564, 0.1697, 0.1258], ["Cl", "4e", 0.4638, 0.0036, 0.6246]], "relaxed_in": "r²SCAN+rVV10", "starting_structure": "a calculated one from the Materials Project"}, "ground_state": {"method": "r²SCAN+rVV10", "program": "dft", "energy_above_hull_meV_per_atom": 0, "band_gap_eV": 4.6, "magnetic_order": "none"}, "notes_on_the_results": {"notes": ["The gap with spin–orbit coupling is HSE06's, less the 0.02 eV that the coupling takes from the gap in r²SCAN on this structure."], "on_the_method": {"known_error": "In our tests on ten ionic halides to which it gave 4 to 6 eV, HSE06 was 1.1 to 2.6 eV narrower than the measured band gap."}}, "run_times": {"this_property": ["HSE06 single point with band energies (36 atoms, 12 k-points, bands at 6 k-points): 62 s on 32 vCPUs (Intel Xeon).", "r²SCAN single point (36 atoms, 12 k-points): 33 s on 4 vCPUs (Intel Xeon).", "r²SCAN single point (36 atoms, 54 k-points): 26 s on 16 vCPUs (Intel Xeon).", "r²SCAN single point with band energies, 2 runs (36 atoms, 12 k-points): 18 s (bands at 5 k-points) and 68 s (bands at 46 k-points) on 16 vCPUs (Intel Xeon).", "r²SCAN+SOC single point with band energies (36 atoms, 12 k-points, with a search for the band edges over many further k-points): 60 s on 16 vCPUs (Intel Xeon).", "Together these used 81 vCPU-minutes.", "Of these, the runs added for a study of the band edges with spin–orbit coupling (methods run: r²SCAN, r²SCAN+SOC) used 48 vCPU-minutes.", "A calculation may also rest on runs that weren't added for it."]}}